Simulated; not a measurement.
{"formula": "HfMnIr2", "space_group": "Pmmm", "property": "electric field gradients and quadrupole couplings", "method": {"name": "r²SCAN", "program": "dft", "known_error": "These runs use the DFT code's usual PAW data, as the ground state did."}, "notes": ["The gradients are for atoms at rest. Vzz is the tensor's principal value of largest size. A coupling is the size of eQVzz/h, for the isotope's tabulated quadrupole moment Q (Stone, IAEA, INDC(NDS)-0833, 2021).", "Spin–orbit coupling is left out, which can move the gradients at and beside Hf and Ir. In our tests it moved some heavy elements' by next to nothing, and Bi's in Bi₂Se₃ by over half.", "The gradients are those of the magnetic state, whose order, uneven filling of the orbitals or slight distortion can give a site a gradient or an asymmetry that the structure's symmetry forbids. Where it makes a site's atoms differ, the largest is given. An NQR line leaves out the hyperfine field of that order, which would split it.", "The remaining notes are on the crystal's structure and ground state.", "r²SCAN can give a metal moments that are too large, or that the real one lacks, and can choose the wrong order."], "caution": "Some of these results are doubtful; see the notes after them.", "structure": {"cell": {"a": 3.067, "b": 3.457, "c": 5.938}, "sites": [["Hf", "1a", 0, 0, 0], ["Mn", "1c", 0, 0, 0.5], ["Ir", "2t", 0.5, 0.5, 0.2605]], "relaxed_in": "r²SCAN", "starting_structure": "a calculated one from the Alexandria database"}, "values": {"sites": {"Hf": {"Vzz_1e21_V_per_m2": -6.64, "asymmetry": 0.28, "isotope": "177Hf", "quadrupole_coupling_size_MHz": 541, "highest_NQR_line_MHz": 115}, "Mn": {"Vzz_1e21_V_per_m2": -0.73, "asymmetry": 0.12, "isotope": "55Mn", "quadrupole_coupling_size_MHz": 5.82, "highest_NQR_line_MHz": 1.74}, "Ir": {"Vzz_1e21_V_per_m2": 11.5, "asymmetry": 0.96, "Vzz_axis": "along b", "isotope": "191Ir", "quadrupole_coupling_size_MHz": 227, "highest_NQR_line_MHz": 130}}}, "ground_state": {"method": "r²SCAN", "program": "dft", "energy_above_hull_meV_per_atom": 45, "magnetic_order": "antiferromagnetic"}, "notes_on_the_results": {"notes": ["By Löwdin's projections in the DFT code, Ir's d orbitals hold 8.10 electrons, and dxy + dx²−y² − (dxz + dyz)/2 − dz² is −0.09, with z along the axis of Vzz. These counts move charge from anions to cations, so they compare only between sites with like neighbours, and to about 0.03 electron. A positive imbalance makes Vzz more positive, but uneven p orbitals, which aren't counted, often outweigh it.", "The gradient at Ir is less sure than the known error says.", "At Hf and Mn, a coarser mesh of k-points may change the gradient by up to a quarter, or by 0.04 × 10²¹ V/m² where it is small.", "Where the asymmetry is near 1, Vzz's sign and axis say little.", "The remaining notes are on the crystal's structure and ground state.", "The crystal's relaxation began in space group P4/mmm with 4 atoms in the primitive cell, and didn't keep that symmetry.", "The crystal lies 45 meV per atom above another structure of this formula, one from OQMD in space group P4/mmm.", "Against the structure on which the magnetic orders were first compared, the lowest one's relaxation strains the crystal by up to 6.8%."]}, "run_times": {"this_property": ["r²SCAN single point with electric field gradients (8 atoms, 3,200 k-points, spin-polarised): 88 s on 16 vCPUs (Intel Xeon).", "r²SCAN single point with electric field gradients on a coarser k-mesh as a check (8 atoms, 1,536 k-points, spin-polarised): 3.5 min on 16 vCPUs (Intel Xeon).", "r²SCAN single point (8 atoms, 720 k-points, spin-polarised): 20 s on 16 vCPUs (AMD EPYC).", "Together these used 84 vCPU-minutes."]}}